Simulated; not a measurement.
{"formula": "HoGa", "space_group": "Cmcm", "property": "magnetic moments under pressure", "method": {"name": "r²SCAN, from cells of slightly less and more volume with the shape and atoms relaxed, at 0 K", "program": "our DFT code", "known_error": "In our tests of r²SCAN on three strongly magnetic metals, the net moment's fall with pressure was within 12% of the measured one in two of them, but three times too small in YFe₂, and in 29 crystals whose d ln m/d ln V was 1 or more, another meta-GGA found no magnetic order in half, and typically differed by a factor of two in the rest; none of those tests used our PAW files with 4f in the core."}, "notes": ["The remaining notes are on the crystal's structure and ground state.", "Ho is calculated as trivalent, with its 4f electrons held in the core, so their moment and levels are left out. Its PAW file is pslibrary's, regenerated with an added f projector that was set by agreement with VASP."], "caution": "The crystal's structure or ground state is in some doubt; see the notes after the results.", "structure": {"cell": {"a": 4.289, "b": 10.753, "c": 4.034}, "sites": [["Ho", "4c", 0, 0.139, 0.25], ["Ga", "4c", 0, 0.4249, 0.25]], "relaxed_in": "r²SCAN", "starting_structure": "a calculated one from the Materials Project"}, "values": {"log_moment_slope_with_log_volume": null, "hydrostatic_bulk_modulus_GPa": 75.2}, "ground_state": {"method": "r²SCAN", "program": "our DFT code", "energy_above_hull_meV_per_atom": 0, "magnetic_order_without_4f_moments": "ferromagnetic"}, "notes_on_the_results": {"notes": ["With 2% less and more volume (steps of 0.02 in ln V), and the shape and atoms relaxed, in the same magnetic order, the pressure changes by +1.57 and −1.44 GPa, which is a bulk modulus of 75.2 GPa. Each 1% of volume changes a by 0.35%, b by 0.31% and c by 0.33%.", "The remaining notes are on the crystal's structure and ground state.", "DFT often gives a metal weak moments, outside its 4f shells, that the real one lacks, so this one's may not be real."]}, "run_times": {"this_property": ["Our DFT code, r²SCAN relaxation in a fixed cell, 6 runs (4 atoms, 2,304 k-points, spin-polarised): from 22 s (1 step) to 52 s (3 steps) on 16 vCPUs (AMD EPYC), summing to 3.4 min."]}}